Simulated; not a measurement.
{"property": "migration barrier, by several methods", "host": "SiC", "host_structure": "4H", "defect": "interstitial Cu", "charge": 1, "unpaired_electrons": 0, "definition": "The highest point of the lowest path that was found on which the guest can travel without end in at least one direction, counted from the defect's lowest form (a form is a relaxed local minimum), at a fixed charge and spin. As for diffusion in equilibrium, the path needn't pass through that form, though a guest that starts there has to get out of it first. The guest may take a host atom's site while that atom stays beside it (within 3.3 Å for the lowest form, unless the path has a lower one, and about 4.7 Å on the way, or 0.3 Å more in the larger cell). It leaves out the energy to form the defect, and any trapping at others. That path is r²SCAN's, for travel in all three dimensions, to within about 0.05 eV. A rough first look in r²SCAN tried the charges +2, +1 and 0, and set aside +2 and 0, for which it had no lowest form that held its carriers. This one was taken as the only one left. It needn't be the stable one at a given Fermi level.", "in_every_method": "The structures are r²SCAN's, in fixed supercells on the host's r²SCAN lattice, and the other methods' values are at those. A method shares the doubts of those that it builds on. There is no zero-point, thermal or spin–orbit term, and the two functionals have no added dispersion term. The values are for supercells with no spin polarisation, and a state with opposite moments on two parts of the defect can be lower. A charged cell has a uniform background, and no correction, which would nearly cancel in a barrier.", "check_against_measurements": "Only the two functionals were set against measurements of anything like this defect. The search can miss a lower form or path, which no later method would mend, and a measured barrier can include trapping or be along a harder direction.", "methods": [{"method": "r²SCAN", "program": "dft", "how": "Plane-wave PAW DFT, on the host's r²SCAN lattice, with the supercell fixed and all atoms free. Forms were relaxed from many starts and joined by climbing-image elastic bands, in r²SCAN at 420 eV, in 96 sites with one mean-value k-point. The search then went on from its low forms and hops in 400 sites with one mean-value k-point. In all it took 75 relaxations and 48 bands in r²SCAN. r²SCAN's barrier is from single points on the deciding structures, at 520 eV with 2×2×2 k-points. Those runs were made earlier, and aren't among the times below.", "known_error": "It missed 10 loosely measured barriers of interstitials, most in nitrides, by 0.43 eV on average (at worst 1.15 too low).", "barrier_eV": 1.67}, {"method": "HSE06", "program": "dft", "how": "r²SCAN's value, plus the change from r²SCAN to HSE06 in self-consistent single points, in 96 sites at 520 eV with one mean-value k-point.", "known_error": "With its own structures it did about as well as r²SCAN on those.", "barrier_eV": 1.64}, {"method": "RPA+ on r²SCAN's orbitals", "program": "dft", "how": "r²SCAN's value, plus the change from r²SCAN to exact exchange with random-phase correlation and a local short-range correction, evaluated once on r²SCAN's orbitals. That is for the whole cell of 96 sites at 500 eV, without the cores' correlation, at the one k-point (½, ½, 0).", "known_error": "It wasn't checked on this sort of defect, and was no nearer than r²SCAN to other guests' measured barriers. Another k-point moved its change by up to 0.24 eV in a test with a small gap, and by 0.03 or less in four others.", "barrier_eV": 1.67, "each_run_with_its_scf": ["9.9 minutes on 32 vCPUs, with 18 GiB", "11.6 minutes on 32 vCPUs, with 18 GiB"]}, {"method": "RPA+ on HSE06's orbitals", "program": "dft", "how": "HSE06's value, plus the change from HSE06 to exact exchange with random-phase correlation and a local short-range correction, evaluated once on HSE06's orbitals. That is for the whole cell of 96 sites at 500 eV, without the cores' correlation, at the one k-point (½, ½, 0).", "known_error": "It wasn't checked on this sort of defect, and was no nearer than r²SCAN to other guests' measured barriers. Other k-points moved its change by up to 0.05 eV in five hops in Si and Ge.", "barrier_eV": 1.66, "each_run_with_its_scf": ["14.0 minutes on 32 vCPUs, with 22 GiB", "13.9 minutes on 32 vCPUs, with 22 GiB"]}, {"method": "CCSD(T) embedded in RPA+", "program": "dft", "how": "The value in RPA+ on HSE06's orbitals, plus the change when coupled cluster with singles, doubles and perturbative triples replaces it for 50 electrons on and around 1 Cu, 4 C and 7 Si, in the same cell and at the same k-point. It keeps about 8 to 11 virtual natural orbitals for each occupied one, with an MP2 correction for more. The rest of the crystal stays in RPA+.", "known_error": "It wasn't checked on this sort of defect, and was no nearer than r²SCAN to other guests' measured barriers. A larger region or more virtual orbitals moved it by up to 0.03 eV in five simple closed-shell hops.", "doubts": ["Some of these results are doubtful; see the notes after them."], "barrier_eV": 1.85, "each_run_with_its_scf_and_rpa": ["29.6 minutes on 32 vCPUs, with 34 GiB", "31.7 minutes on 32 vCPUs, with 34 GiB"], "notes_on_the_results": {"doubts": ["The region's orbitals weren't clearly set apart from the rest in both structures, so the two regions may not be alike."]}}], "warnings_in_those_runs": {"correlation_precision": "With these settings, the correlated method runs partly below double precision."}, "structures": {"about": "r²SCAN's places in the smaller cell, in Å, of the atoms near the change, at the minimum and then at the saddle, where like atoms are paired by nearness. The saddle needn't lie beside the minimum, so the arrows needn't show a single hop, and an atom's periodic image may be nearer to the guest than the place that is shown. A star marks CCSD(T)'s region.", "unit_cell_ang": [[3.078, 0.0, 0.0], [-1.539, 2.665, 0.0], [0.0, 0.0, 10.077]], "supercell_ang": [[0.0, 0.0, 10.077], [0.0, 10.661, 0.0], [-9.233, -5.33, 0.0]], "atoms": ["Cu* 0.00 0.00 0.00 → 1.18 0.69 -0.48", "C* 1.60 -0.93 0.65 → 1.56 -0.94 0.66", "C* -0.01 1.85 0.65 → -0.04 1.82 0.66", "C* -1.61 -0.92 0.65 → -1.53 -0.88 0.62", "C* -0.01 0.00 -1.97 → -0.04 -0.02 -1.94", "Si* 1.62 0.94 1.32 → 1.61 0.94 1.49", "Si* -0.01 1.87 -1.34 → -0.15 1.94 -1.39", "Si* 1.62 -0.93 -1.34 → 1.60 -1.09 -1.39", "Si* 0.00 -1.87 1.32 → 0.00 -1.79 1.26", "Si* -1.63 0.94 1.32 → -1.55 0.90 1.26", "Si* -1.63 -0.93 -1.34 → -1.56 -0.89 -1.27", "Si* 3.08 1.78 -1.27 → 3.10 1.80 -1.28", "C 1.55 2.69 -1.91 → 1.51 2.70 -1.91", "C 3.10 1.79 0.62 → 3.10 1.79 0.66", "C 3.10 0.01 -1.91 → 3.09 -0.03 -1.91"]}, "run_times": ["r²SCAN single point, in the DFT code, 2 runs (97 atoms): 7 to 9 s each on 16 vCPUs (AMD EPYC).", "HSE06 single point, in the DFT code, 2 runs (97 atoms): 25 to 29 s each on 16 vCPUs (AMD EPYC).", "RPA+ single point on r²SCAN's orbitals, in the DFT code, 2 runs (97 atoms): 597 to 697 s each on 32 vCPUs (AMD EPYC).", "RPA+ single point on HSE06's orbitals, in the DFT code, 2 runs (97 atoms): 839 to 843 s each on 32 vCPUs (AMD EPYC).", "CCSD(T) within RPA+ single point on HSE06's orbitals, in the DFT code, 2 runs (97 atoms): 1,779 to 1,902 s each on 32 vCPUs (AMD EPYC)."]}